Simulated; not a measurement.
{"formula": "CrN", "space_group": "Fm-3m", "property": "pair of antisites", "of": {"defect": "Cr and N on each other's sites", "charge": 0}, "method": {"name": "r²SCAN supercell, relaxed in a fixed cell", "program": "dft", "known_error": "It wasn't checked against measurement; in seven tests a larger cell changed it by up to 0.34 eV, and may change it by more where the two atoms aren't neighbours or leave their sites."}, "notes": ["Those differ slightly, which adds to the error of any difference between the runs, and can by itself fail a check.", "Two nearby atoms of unlike elements, from among Cr and N, were exchanged in an antiferromagnetic supercell of 96 atoms that repeats every 10.1 Å, and all atoms were relaxed in the fixed cell.", "This functional tends to spread electrons that may really be localised, with a distortion and a deep level, and no starting structure was made to localise one.", "Only the neutral defect was calculated, though in a crystal with a gap a charged one may cost less.", "The remaining notes are on the crystal's structure and ground state.", "r²SCAN can choose the wrong magnetic order, or give one to a crystal that really has none."], "caution": "The crystal's structure or ground state is in some doubt; see the notes after the results.", "structure": {"cell": {"a": 4.142}, "sites": [["Cr", "4a", 0, 0, 0], ["N", "4b", 0.5, 0.5, 0.5]], "relaxed_in": "r²SCAN", "starting_structure": "a measured one from the Crystallography Open Database"}, "values": {"energy_to_exchange_two_nearby_atoms_eV": 14.49}, "ground_state": {"method": "r²SCAN", "program": "dft", "energy_above_hull_meV_per_atom": 0, "magnetic_order": "antiferromagnetic"}, "notes_on_the_results": {"notes": ["The cheapest pair that stays exchanged is Cr–N (3.42 Å), whose exchange takes 14.49 eV.", "The mean distance to the atoms that were nearest to each site goes from 2.07 to 2.06 Å with N on Cr's site (6 N, which end at 1.44 to 2.63 Å) and from 2.07 to 2.42 Å with Cr on N's site (6 Cr, which end at 2.06 to 2.76 Å). The distances that shorten by 0.4 Å or more, to under 3.6 Å, are 1 Cr–Cr from 3.42 to 2.60 Å, 2 Cr–N from 2.86 to 2.06 Å, 3 N–N from 2.08 to 1.51 Å, 1 Cr–N from 2.88 to 2.36 Å, 2 Cr–N from 3.01 to 2.58 Å, 1 Cr–N from 3.42 to 2.96 Å and 4 more, which may include new bonds. One Cr atom moves by 1.0 Å.", "The exchanged atoms' moments: Cr +1.9 μB, against +2.3 on its own site. Each is counted in a sphere whose size follows the atom's shortest bond, so part of a change can come from that. It has a net moment of 0.86 μB. This cell's electrons don't divide between the spins in whole numbers, as a lone defect's would, so its moment is unsure. The crystal's gap in r²SCAN is 0.29 eV, and the swap leaves 1.0 electrons in the conduction band or near it. Electrons or holes crowd the band of so small a cell, and an estimate of that, 0.27 eV, has been taken off the energy. Even so, the swap's energy can lie 0.5 eV from a lone one's.", "A learned potential (PET-OMat) finds the crystal itself ready to distort, which may be its own error, so DFT started from the undistorted crystal. Other minima weren't looked for, and one may be lower. Also relaxed: Cr–N (3.67 Å), 0.28 eV higher; Cr–N (3.63 Å), 0.40 eV higher. Cr–N (2.07 Å) and Cr–N (2.08 Å) don't count, since on relaxing one of the two atoms goes back to its own site. The relaxation kept any symmetry that the pair has, which may be all that stops its atoms from going back.", "The remaining notes are on the crystal's structure and ground state.", "In its magnetic order, a distortion strains the crystal by up to 1.7% and shifts atoms by up to 0.08 Å, which is averaged out in the structure that is given.", "Calculated moments can open a gap as narrow as this crystal's in one that is really a metal, as r²SCAN's do in TaSe₂, though a real gap may also be wider."]}, "run_times": {"this_property": ["The learned potential PET-OMat, relaxations of a supercell with an antisite pair, 2 runs (96 atoms): 42 s (2 defect positions) and 47 s (3 defect positions) on 16 vCPUs (AMD EPYC).", "r²SCAN relaxation in a fixed cell, 2 runs (96 atoms, 16 k-points, spin-polarised, 19 steps): 53 to 82 min each on 16 vCPUs (AMD EPYC).", "r²SCAN single point, 8 runs (96 atoms, spin-polarised): from 75 s (16 k-points) to 4.4 min (45 k-points) on 16 vCPUs, summing to 17 min.", "r²SCAN single point, 2 runs (8 atoms, spin-polarised): 4 s (192 k-points) and 5 s (540 k-points) on 4 vCPUs (AMD EPYC).", "r²SCAN relaxation in a fixed cell, 5 runs (96 atoms, 16 k-points, spin-polarised): from 2.0 min (6 steps) to 9.2 min (20 steps) on 16 vCPUs (AMD EPYC), summing to 29 min.", "r²SCAN single point, 3 runs (96 atoms, 16 k-points, spin-polarised): 4.5 to 5.9 min each on 16 vCPUs (AMD EPYC), summing to 15 min.", "Together these used 53 vCPU-hours.", "Its runs, timed or not, include those on the perfect crystal."]}}